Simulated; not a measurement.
{"formula": "C6H5N2NaO6", "space_group": "C2", "property": "orbital make-up of the electronic states", "method": {"name": "r²SCAN+rVV10, with Löwdin's projections of the states", "program": "our DFT code", "known_error": "In our tests on 61 crystals, our DFT code and VASP agreed within 0.05 eV on a centre and 1 point on a share nine times in ten, but another choice of orbitals often changes a share by 10 to 60% of itself, and typically moves a centre by 0.1 eV, or by 0.3 for an early metal's d and 0.7 for a metal's p."}, "notes": ["Our DFT code projects the states on free atoms' orbitals, made orthogonal by Löwdin's method, and our own script averages over energy, so counts and shares are approximate.", "A shell's centre is the mean energy of the middle 80% of its filled states, over all its element's atoms, and its marks are the means around their 10% and 90% points. Its count includes its share of the bonds, so a formally empty shell has one too.", "What a shell has below the lowest energy that is counted, as in the 2s bands of N, O and F, is left out, so its count can be short.", "Energies are from the valence-band top, and states are counted down to −12 eV. A shell may have gaps between its marks, so its centre is a mean and needn't be a level. Weight in a distant band can pull a mark far out, and the centre too.", "The shares of the highest filled and the lowest empty state are means over any states that are degenerate with them. Those within 0.3 eV can differ, since a flatter band nearby can outweigh that state.", "The rest of the states lies in shells that aren't named, such as most elements' outer s, or in no orbital, as between the atoms. Most metals' empty p shells aren't projected on, so their neighbours' counts and shares take in part of that weight.", "The remaining notes are on the crystal's structure and ground state.", "The gap in r²SCAN+rVV10 is typically 20 to 30% too narrow, by our tests."], "structure": {"cell": {"a": 19.81, "b": 11.339, "c": 3.466, "beta": 94.36}, "sites": [["Na", "2a", 0, -0.0006, 0], ["Na", "2a", 0, 0.4106, 0], ["C", "4c", 0.137, 0.011, 0.6155], ["C", "4c", 0.1598, 0.8918, 0.5487], ["C", "4c", 0.1883, 0.087, 0.7947], ["C", "4c", 0.2265, 0.8572, 0.6204], ["C", "4c", 0.2264, 0.4386, 0.2339], ["C", "4c", 0.2458, 0.5533, 0.1346], ["O", "2b", 0, 0.2633, 0.5], ["O", "2b", 0, 0.554, 0.5], ["O", "4c", 0.0604, 0.8281, 0.2259], ["O", "4c", 0.0769, 0.0466, 0.5423], ["O", "4c", 0.1174, 0.4711, 0.9909], ["O", "4c", 0.1251, 0.6988, 0.5263], ["O", "4c", 0.1395, 0.3082, 0.3037], ["N", "4c", 0.1123, 0.8015, 0.4244], ["N", "4c", 0.1572, 0.404, 0.1733], ["H", "4c", 0.0391, 0.6057, 0.5028], ["H", "4c", 0.0388, 0.2107, 0.5058], ["H", "4c", 0.1717, 0.1743, 0.8698], ["H", "4c", 0.2076, 0.6124, 0.0043], ["H", "4c", 0.2415, 0.7676, 0.5604]], "relaxed_in": "r²SCAN+rVV10", "starting_structure": "a measured one from the Crystallography Open Database"}, "values": {"filled_shells": {"C 2p": {"electrons_per_atom": 2.5, "centre_eV": -5.17, "lower_mark_eV": -9.4, "upper_mark_eV": -1.2}, "O 2p": {"electrons_per_atom": 4.5, "centre_eV": -3.87, "lower_mark_eV": -8.4, "upper_mark_eV": -1.3}, "N 2p": {"electrons_per_atom": 1.8, "centre_eV": -8.22, "lower_mark_eV": -9.1, "upper_mark_eV": -6.7}, "H 1s": {"electrons_per_atom": 0.5, "centre_eV": -6.38, "lower_mark_eV": -9.4, "upper_mark_eV": -4.1}}, "shares_within_0.3_eV_of_the_valence_band_top_percent": {"C 2p": 59, "O 2p": 38, "N 2p": 2, "the rest": 1}, "shares_within_0.3_eV_of_the_conduction_band_bottom_percent": {"O 2p": 47, "N 2p": 29, "C 2p": 21, "the rest": 3}, "shares_of_the_highest_filled_state_percent": {"C 2p": 59, "O 2p": 37, "N 2p": 3, "the rest": 1}, "shares_of_the_lowest_empty_state_percent": {"O 2p": 44, "N 2p": 27, "C 2p": 25, "H 1s": 1, "the rest": 4}}, "ground_state": {"method": "r²SCAN+rVV10", "program": "our DFT code", "energy_above_hull_meV_per_atom": 485, "magnetic_order": "none"}, "run_times": {"this_property": ["Our DFT code, r²SCAN+rVV10 single point with density of states (40 atoms, 63 k-points, 576-point k-mesh for the density of states): 1.9 min on 16 vCPUs (AMD EPYC)."]}}